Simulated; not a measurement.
{"property": "binding energies and charge levels of a defect pair", "host": "4H-SiC", "formula": "SiC", "space_group": "P6_3mc", "defect": "an interstitial N next to an interstitial O", "symbol": "N_i–O_i", "method": "The defects' values and the gaps are calculated by DFT, and not measured. The main ones are the hybrid HSE06's, with r²SCAN's beside them where those were obtained. The program is the DFT code, a plane-wave PAW code, at 420 eV, with one mean-value k-point in each supercell. In every functional the cell is held at r²SCAN's lattice, and the host's sites and the distances between them are r²SCAN's. At each charge r²SCAN relaxed many starts in the small cell (sites, bonds made or broken, spins and random moves), and the best of those in the main cell. HSE06 then relaxed the best few at the charges that might be stable, with further starts where a carrier might settle on one atom. In the main cell the lowest states' energies add r²SCAN's change from that k-point to a 2×2×2 mesh. Charged cells have Kumagai and Oba's correction (Phys. Rev. B 89, 195205), by our own code, with the static permittivity. Band edges are the perfect crystal's in the same functional, a hybrid's from a coarse mesh plus r²SCAN's change to a fine one, and they aren't shifted to the measured gap. As a check of the size, r²SCAN's lowest structures were relaxed again in the large cell. There is no spin–orbit coupling, dispersion term or vibrational energy. Each run's spin is collinear and fixed. Open shells with no net spin were tried only on dangling bonds in a covalent crystal, or where some moments had turned over by themselves. Holes on separate anions were mostly tried only with parallel spins, so their net spin is undecided.", "known_error": "Against 60 measured levels of pairs, most of them in Si and none a deep one in an oxide, this method's HSE06 missed by 0.09 eV on average and by at most 0.42, so close levels or spins may be in the wrong order, and 14 of the 60 came out metastable or at or beyond a band's edge. Against 18 measured binding energies HSE06 missed by 0.21 eV on average and by at most 0.74, nearly always binding too strongly. Other functionals' values weren't checked against measurements. Levels in wide-gap oxides and nitrides are probably less sure, since they move with the share of exact exchange. The large cell moved about 95% of r²SCAN's levels and bindings by 0.09 eV or less, though it tends to move a layered host's further. Searching 61 defects again, with three times the random moves, found a lower state in HSE06 for 5 of them, by 0.2 to 0.5 eV, and at 7 of 183 stable charges.", "definitions": "The two parts are nearest neighbours of their kinds of site, and an interstitial lies beside its partner or on an atom beside it. A binding energy is the separate parts' energy less the pair's, so it's positive where they attract. At a fixed charge the parts share it in the cheapest way that their counted states allow, which may leave a hole (h⁺) or an electron (e⁻) to the crystal. At a given Fermi level each has its own stable charge, and electrons come and go at that level. A neutral defect is the lowest of its neutral state and its charged ones with their carriers given to the crystal, at the band's edge or self-trapped. Each charge has the lowest sites, shape and spin that were found for it, so a level may join states on unlike sites. Levels are thermodynamic. Stable charges, structures and unlabelled values are HSE06's. A level at or just beyond an edge is of a localised state, and may lie inside the real gap, above all where HSE06's is too narrow. Another functional's values are for the same charges, from its own valence band, and may lie outside its own gap. They're left out where no such state was obtained in it, or its lowest isn't counted. A state isn't counted if a carrier has over 30% of its weight spread on the far half of the atoms, so shallow, hydrogen-like levels are missing, and such a donor or acceptor shows as charged across the gap. Nor is one in which the host breaks down at an extreme charge, by joining its anions with more holes than the parts bring or by further atoms leaving their sites, though most that have a milder charge's shape do count, as do most pairs with v_O at +2. Such states weren't searched in full. A state's energy is its cell's less the perfect cell's, with its electrons exchanged at the valence band's top and no reservoir for its atoms. Its nearest atoms are in Å from its middle. An atom's moment is the spin in its share of the cell, which can be a neighbour's dangling bond's. A small v is a vacancy.", "notes_with_values_in_HSE06_unless_they_name_another_method": ["Some of these results are doubtful; see the notes after them."], "band_gap_eV": {"HSE06": 3.14, "r2SCAN": 2.6}, "binding_energies": {"at_fixed_charge": [{"reaction": "N_i(+1) + O_i(+1) → N_i–O_i(+2)", "binding_eV": {"HSE06": 2.18, "r2SCAN": 2.02, "r2SCAN_in_the_large_cell": 2.02}}, {"reaction": "N_i(+1) + O_i(0) → N_i–O_i(+1)", "binding_eV": {"HSE06": 2.14, "r2SCAN": 1.94, "r2SCAN_in_the_large_cell": 1.95}}, {"reaction": "N_i(-1) + O_i(0) → N_i–O_i(-1)", "binding_eV": {"HSE06": 1.93, "r2SCAN": 1.91, "r2SCAN_in_the_large_cell": 1.87}}], "by_fermi_level_in_HSE06": [{"fermi_level": "the valence band's top", "reaction": "N_i(+2) + O_i(+1) + e⁻ → N_i–O_i(+2)", "binding_eV": {"HSE06": 2.06}}, {"fermi_level": "mid-gap", "reaction": "N_i(0) + O_i(0) → N_i–O_i(+1) + e⁻", "binding_eV": {"HSE06": 1.54}}, {"fermi_level": "the conduction band's bottom", "reaction": "N_i(-1) + O_i(-2) → N_i–O_i(-1) + 2 e⁻", "binding_eV": {"HSE06": 0.64}}], "between_neutral_defects_in_HSE06": {"binding_eV": {"HSE06": 1.17}, "with_their_carriers_in_the_crystal": []}}, "stable_charges_in_HSE06": [2, 1, -1], "charge_transition_levels": [{"transition": "(+2/+1)", "above_valence_band_eV": {"HSE06": 0.41, "r2SCAN": 0.14, "r2SCAN_in_the_large_cell": 0.16}, "below_conduction_band_in_HSE06_eV": 2.73}, {"transition": "(+1/-1)", "above_valence_band_eV": {"HSE06": 1.61, "r2SCAN": 1.16, "r2SCAN_in_the_large_cell": 1.15}, "below_conduction_band_in_HSE06_eV": 1.53}], "levels_of_metastable_charges_between": [{"transition": "(+1/0)", "above_valence_band_eV": {"HSE06": 1.93, "r2SCAN": 1.34}, "below_conduction_band_in_HSE06_eV": 1.21}, {"transition": "(0/-1)", "above_valence_band_eV": {"HSE06": 1.29, "r2SCAN": 0.97}, "below_conduction_band_in_HSE06_eV": 1.85}], "levels_at_or_just_beyond_an_edge_in_HSE06": [{"transition": "(-1/-3)", "above_valence_band_eV": {"HSE06": 3.13, "r2SCAN": 2.64, "r2SCAN_in_the_large_cell": 2.6}, "below_conduction_band_in_HSE06_eV": 0.01}], "parts_alone": {"N_i": {"stable_charges_in_HSE06": [2, 1, 0, -1], "charge_transition_levels": [{"transition": "(+2/+1)", "above_valence_band_eV": {"HSE06": 0.12, "r2SCAN": -0.16, "r2SCAN_in_the_large_cell": -0.16}, "below_conduction_band_in_HSE06_eV": 3.02}, {"transition": "(+1/0)", "above_valence_band_eV": {"HSE06": 0.96, "r2SCAN": 0.57, "r2SCAN_in_the_large_cell": 0.55}, "below_conduction_band_in_HSE06_eV": 2.18}, {"transition": "(0/-1)", "above_valence_band_eV": {"HSE06": 2.05, "r2SCAN": 1.71, "r2SCAN_in_the_large_cell": 1.68}, "below_conduction_band_in_HSE06_eV": 1.09}]}, "O_i": {"stable_charges_in_HSE06": [1, 0, -2], "charge_transition_levels": [{"transition": "(+1/0)", "above_valence_band_eV": {"HSE06": 0.37, "r2SCAN": 0.06, "r2SCAN_in_the_large_cell": 0.1}, "below_conduction_band_in_HSE06_eV": 2.77}, {"transition": "(0/-2)", "above_valence_band_eV": {"HSE06": 2.49, "r2SCAN": 2.01, "r2SCAN_in_the_large_cell": 2.01}, "below_conduction_band_in_HSE06_eV": 0.65}], "levels_of_metastable_charges_between": [{"transition": "(-1/-2)", "above_valence_band_eV": {"HSE06": 1.64, "r2SCAN": 1.19}, "below_conduction_band_in_HSE06_eV": 1.5}]}}, "states": [{"method": "HSE06, with r²SCAN's change to the finer mesh in its energy", "charge": 3, "stable_for_fermi_levels_eV": null, "net_spin_μB": 0, "structure": "One N lies 0.96 Å from a 4-fold site of Si, with 2 C at 1.35 to 1.37 Å and 1 Si at 1.71 Å. One O lies 0.86 Å from a 4-fold site of C, with 1 C at 1.40 Å and 2 Si at 1.73 to 1.75 Å. Those two atoms are 2.10 Å apart. Of the host's other atoms, these have drawn apart: Si–C from 1.89 to 2.77 Å and Si–C from 1.89 to 2.93 Å.", "energy_eV": {"HSE06": -946.369}, "of_which_Kumagai_Oba_correction_eV": 1.792}, {"method": "HSE06, with r²SCAN's change to the finer mesh in its energy", "charge": 2, "stable_for_fermi_levels_eV": [0.0, 0.41], "net_spin_μB": 1, "structure": "One N lies 0.98 Å from a 4-fold site of Si, with 2 C at 1.39 to 1.43 Å and 1 Si at 1.68 Å. One O lies 0.86 Å from a 4-fold site of C, with 1 C at 1.42 Å and 2 Si at 1.71 to 1.74 Å. Those two atoms are 2.11 Å apart. Of the host's other atoms, these have drawn apart: Si–C from 1.89 to 2.74 Å and Si–C from 1.89 to 2.91 Å. Its largest moments, in μB, are 0.35 on N, 0.11 on C and 0.10 on C.", "energy_eV": {"HSE06": -946.716}, "of_which_Kumagai_Oba_correction_eV": 0.884, "nearest_atoms": ["N 0.00 -0.29 1.02", "O 0.00 0.29 -1.02", "C -0.01 -0.69 2.35", "C 0.00 0.92 0.26", "Si 0.00 -1.30 -0.33", "Si 0.00 0.79 -2.65", "Si 0.00 1.05 3.00", "C 1.59 -0.07 -3.01", "C -1.59 -0.06 -3.01"]}, {"method": "HSE06, with r²SCAN's change to the finer mesh in its energy", "charge": 1, "stable_for_fermi_levels_eV": [0.41, 1.61], "net_spin_μB": 0, "structure": "One N lies between the sites, with 2 C at 1.44 to 1.48 Å and 1 Si at 1.63 Å. One O lies 0.85 Å from a 4-fold site of C, with 1 C at 1.44 Å and 2 Si at 1.69 to 1.73 Å. Those two atoms are 2.12 Å apart. Of the host's other atoms, these have drawn apart: Si–C from 1.89 to 2.70 Å and Si–C from 1.89 to 2.89 Å.", "energy_eV": {"HSE06": -946.306}, "of_which_Kumagai_Oba_correction_eV": 0.275, "nearest_atoms": ["N -0.01 -0.28 1.02", "O 0.01 0.28 -1.02", "C 0.01 -0.75 2.38", "C 0.01 0.97 0.24", "Si 0.01 -1.28 -0.27", "Si 0.01 0.76 -2.64", "Si 0.01 0.98 2.98", "C -1.58 -0.10 -3.01", "C 1.60 -0.10 -3.01"], "next_state_found": {"method": "HSE06, with r²SCAN's change to the finer mesh in its energy", "higher_by_eV": {"HSE06": 0.02}, "net_spin_μB": 0, "structure": "One N lies between the sites, with 2 C at 1.45 to 1.47 Å and 1 Si at 1.64 Å. One O lies 0.83 Å from a 4-fold site of C, with 1 C at 1.45 Å and 2 Si at 1.67 to 1.73 Å. Those two atoms are 2.12 Å apart. Of the host's other atoms, these have drawn apart: Si–C from 1.89 to 2.69 Å and Si–C from 1.89 to 2.88 Å."}}, {"method": "HSE06, with r²SCAN's change to the finer mesh in its energy", "charge": 0, "stable_for_fermi_levels_eV": null, "net_spin_μB": 1, "structure": "One O lies between the sites, with 1 C at 1.36 Å and 3 Si at 1.81 to 2.10 Å. One N lies 0.68 Å from a 4-fold site of C, with 1 C at 1.35 Å and 2 Si at 1.72 to 1.82 Å. Those two atoms are 2.11 Å apart. Of the host's other atoms, these have drawn apart: C–Si from 1.88 to 2.73 Å. Its largest moments, in μB, are 0.37 on N and 0.17 on C.", "energy_eV": {"HSE06": -944.371}, "of_which_Kumagai_Oba_correction_eV": 0}, {"method": "HSE06, with r²SCAN's change to the finer mesh in its energy", "charge": -1, "stable_for_fermi_levels_eV": [1.61, 3.13], "net_spin_μB": 0, "structure": "One O lies between the sites, with 1 C at 1.41 Å and 3 Si at 1.84 to 2.01 Å. One N lies 0.71 Å from a 4-fold site of C, with 1 C at 1.41 Å and 2 Si at 1.69 to 1.74 Å. Those two atoms are 2.15 Å apart. Of the host's other atoms, these have drawn apart: C–Si from 1.88 to 2.71 Å.", "energy_eV": {"HSE06": -943.083}, "of_which_Kumagai_Oba_correction_eV": 0.056, "nearest_atoms": ["O -0.01 -1.03 -0.32", "N 0.01 1.03 0.32", "C -0.01 -0.27 0.87", "Si 0.01 2.41 1.29", "Si 0.00 0.50 -1.33", "Si 1.48 -2.12 -1.11", "Si -1.49 -2.13 -1.11", "C -1.62 -0.38 -1.92", "C 1.60 -0.38 -1.92", "C 1.63 -2.36 0.80", "C -1.65 -2.37 0.79", "Si -1.69 -0.65 1.50", "Si 1.67 -0.65 1.51", "C -0.01 -3.10 -1.80", "C 0.00 2.31 -1.90"]}, {"method": "HSE06, with r²SCAN's change to the finer mesh in its energy", "charge": -2, "stable_for_fermi_levels_eV": null, "net_spin_μB": 1, "structure": "One O lies between the sites, with 4 Si at 1.78 to 1.85 Å and 1 C at 2.30 Å. One N lies 0.80 Å from a 4-fold site of C, with 1 C at 1.38 Å and 2 Si at 1.67 to 1.75 Å. Those two atoms are 2.36 Å apart. Of the host's other atoms, these have drawn apart: Si–C from 1.88 to 2.58 Å. Its largest moments, in μB, are 0.63 on C.", "energy_eV": {"HSE06": -939.201}, "of_which_Kumagai_Oba_correction_eV": 0.426}, {"method": "HSE06, with r²SCAN's change to the finer mesh in its energy", "charge": -3, "stable_for_fermi_levels_eV": null, "net_spin_μB": 0, "structure": "One N lies between the sites, with 1 C at 1.44 Å and 2 Si at 1.65 to 1.84 Å. One O lies between the sites, with 4 Si at 1.79 to 1.86 Å and 1 C at 2.33 Å. Those two atoms are 2.38 Å apart. Of the host's other atoms, these have drawn apart: Si–C from 1.89 to 2.72 Å.", "energy_eV": {"HSE06": -936.818}, "of_which_Kumagai_Oba_correction_eV": 1.094}], "search": {"charges_tried": [-5, -4, -3, -2, -1, 0, 1, 2, 3, 4, 5], "r2SCAN_relaxations_in_the_small_cell": 621, "r2SCAN_relaxations_in_the_main_cell": 43, "HSE06_relaxations": 18}, "host_crystal": {"lattice": "relaxed in r²SCAN", "primitive_cell_Å": ["3.0775 0.0000 0.0000", "-1.5388 2.6652 0.0000", "0.0000 0.0000 10.0765"], "atoms_Å": ["Si 0.0000 0.0000 10.0762", "Si 0.0000 0.0000 5.0380", "Si 0.0000 1.7768 2.5194", "Si 1.5388 0.8884 7.5577", "C 0.0000 0.0000 1.8885", "C 0.0000 0.0000 6.9268", "C 0.0000 1.7768 4.4143", "C 1.5388 0.8884 9.4526"], "static_permittivity_in_r2SCAN_xx_yy_zz": [9.7, 9.7, 10.4], "supercells": {"small": {"atoms": 96, "nearest_image_Å": 10.7}, "main": {"atoms": 160, "nearest_image_Å": 12.3, "matrix": [[0, 4, 0], [2, -1, -1], [-5, -2, 0]], "k_point": [0.188, 0.145, 0.25]}, "large": {"atoms": 320, "nearest_image_Å": 15.9}}}, "notes_on_the_results": {"notes_with_values_in_HSE06_unless_they_name_another_method": ["In r²SCAN, at some Fermi levels, the atoms of N_i–O_i are lower as another defect of charge +3, which isn't counted. There: One C lies between the sites, with 1 N at 1.34 Å, 1 C at 1.41 Å and 1 Si at 1.77 Å. One N lies between the sites, with 2 C at 1.34 to 1.44 Å and 1 Si at 1.71 Å. One O lies 0.61 Å from a 4-fold site of C, with 3 Si at 1.72 to 1.84 Å. Of the host's other atoms, these have drawn apart: Si–C from 1.89 to 2.77 Å and Si–C from 1.89 to 2.70 Å.", "N_i–O_i(+1) has a state in which atoms of the host have joined or left their sites, which isn't counted, whether the host or a guest holds the further holes. It would lie under the less positive charges for a Fermi level below 1.64 eV. The state that is given lies 0.06 eV above it.", "In r²SCAN, at some Fermi levels, the atoms of N_i are lower as another defect of charge +3, which isn't counted. There: One N lies on a 4-fold site of C, with 4 Si at 1.82 to 1.93 Å. One C lies 0.66 Å from a 4-fold site of C, with 1 C at 1.26 Å and 2 Si at 1.88 Å. Those two atoms are 3.87 Å apart. Of the host's other atoms, these have drawn apart: Si–C from 1.88 to 2.61 Å and Si–C from 1.88 to 2.61 Å."]}, "run_times": ["search of many r²SCAN relaxations, four at a time, in the small cell, 16 runs (97 to 98 atoms): 503 to 1,687 s each on 16 vCPUs (AMD EPYC).", "r²SCAN relaxation, in the main cell, 44 runs: 28 to 218 s each on 8 vCPUs (AMD EPYC, Intel Xeon).", "HSE06 band edges, in the primitive cell (8 atoms): 8 s on 32 vCPUs (AMD EPYC).", "r²SCAN band edges, in the primitive cell, 2 runs (8 atoms): 6 to 10 s each on 32 vCPUs (AMD EPYC).", "HSE06 relaxation, in the main cell, 19 runs: 5 to 16 s each on one H100.", "r²SCAN single point, in the main cell on 2×2×2 k-points, 24 runs: 31 to 84 s each on 16 vCPUs (AMD EPYC).", "r²SCAN single point, in the main cell, 11 runs: 15 to 54 s each on 8 vCPUs (AMD EPYC).", "r²SCAN relaxation, in the large cell: 31 s on 32 vCPUs (AMD EPYC).", "r²SCAN relaxation, in the large cell, 4 runs: 5 to 7 s each on one H100."]}